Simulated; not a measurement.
{"formula": "C10H6AgNO2", "space_group": "C2/c", "property": "one free layer's structure and bands, and the energy to peel it off the crystal", "method": {"name": "r²SCAN+rVV10, with HSE06 for the gap that is marked so", "program": "dft", "known_error": "In our tests its exfoliation energies lay within the wide scatter of measurements for three crystals and 35% under the one measurement for a fourth, the gaps of 11 monolayers were on average a fifth narrower than tunnelling spectra give on a substrate (which itself narrows them), and the ionisation energies of three dichalcogenides were within 0.15 eV of the usual values on a substrate, so that with the narrow gaps their affinities came out 0.4 to 0.6 eV too large, while wide-gap BN's ionisation energy was 1.5 eV too small. Those tests were all without HSE06."}, "notes": ["Energies are for each Å² that the layer has in the crystal.", "The layer's values leave out spin–orbit coupling.", "The shortest contact between the crystal's layers is H–H.", "The layer was relaxed with about 14 Å of vacuum between its images, keeping its symmetry, and wasn't tested for distortions or unstable vibrations.", "The space group and the ground state are the bulk crystal's, as are the sizes of the errors in the later notes, though their warnings about the method hold for the layer too.", "The remaining notes are on the crystal's structure and ground state.", "r²SCAN+rVV10 puts Cu's and Ag's filled d levels too high, so such a compound's gap is typically 0.6 to 1.1 eV too narrow, and can close."], "caution": "Some of these results are doubtful; see the notes after them.", "values": {"exfoliation_energy_meV_per_Å2": null, "layer_band_gap_eV": null, "layer_spacing_in_the_crystal_Å": 3.17, "shortest_contact_between_layers_Å": 2.1}, "structure": {"free_layer": {"layer_group_in_its_standard_setting": "p2_1/b11", "cell": {"a": 12.101, "b": 18.208, "gamma": 90.0}, "columns": ["element", "x", "y", "height_Å"], "atoms": [["Ag", 0.607, 0.0258, -0.067], ["Ag", 0.893, 0.5258, -0.067], ["Ag", 0.107, 0.4742, 0.067], ["Ag", 0.393, 0.9742, 0.067], ["C", 0.0389, 0.9692, -1.545], ["C", 0.4611, 0.4692, -1.545], ["C", 0.0029, 0.8979, -1.535], ["C", 0.4971, 0.3979, -1.535], ["C", 0.1471, 0.9849, -1.115], ["C", 0.3529, 0.4849, -1.115], ["C", 0.0752, 0.8419, -1.104], ["C", 0.4248, 0.3419, -1.104], ["C", 0.0445, 0.7672, -1.05], ["C", 0.4555, 0.2672, -1.05], ["C", 0.1839, 0.8626, -0.698], ["C", 0.3161, 0.3626, -0.698], ["C", 0.118, 0.7147, -0.615], ["C", 0.382, 0.2147, -0.615], ["C", 0.0833, 0.6359, -0.49], ["C", 0.4167, 0.1359, -0.49], ["C", 0.2414, 0.3078, -0.277], ["C", 0.2586, 0.8078, -0.277], ["C", 0.2261, 0.7358, -0.24], ["C", 0.2739, 0.2357, -0.24], ["C", 0.7261, 0.7642, 0.24], ["C", 0.7739, 0.2643, 0.24], ["C", 0.7414, 0.1922, 0.277], ["C", 0.7586, 0.6922, 0.277], ["C", 0.5833, 0.8641, 0.49], ["C", 0.9167, 0.3641, 0.49], ["C", 0.618, 0.7853, 0.615], ["C", 0.882, 0.2853, 0.615], ["C", 0.6839, 0.6374, 0.698], ["C", 0.8161, 0.1374, 0.698], ["C", 0.5445, 0.7328, 1.05], ["C", 0.9555, 0.2328, 1.05], ["C", 0.5752, 0.6581, 1.104], ["C", 0.9248, 0.1581, 1.104], ["C", 0.6471, 0.5151, 1.115], ["C", 0.8529, 0.0151, 1.115], ["C", 0.5029, 0.6021, 1.535], ["C", 0.9971, 0.1021, 1.535], ["C", 0.5389, 0.5308, 1.545], ["C", 0.9611, 0.0308, 1.545], ["O", 0.5157, 0.1213, -0.784], ["O", 0.9843, 0.6213, -0.784], ["O", 0.1548, 0.5909, -0.08], ["O", 0.3452, 0.0909, -0.08], ["O", 0.6548, 0.9091, 0.08], ["O", 0.8452, 0.4091, 0.08], ["O", 0.0157, 0.3787, 0.784], ["O", 0.4843, 0.8787, 0.784], ["N", 0.2174, 0.9342, -0.706], ["N", 0.2826, 0.4342, -0.706], ["N", 0.7174, 0.5658, 0.706], ["N", 0.7826, 0.0658, 0.706], ["H", 0.5143, 0.5137, -1.862], ["H", 0.9857, 0.0137, -1.862], ["H", 0.5803, 0.3838, -1.847], ["H", 0.9197, 0.8838, -1.847], ["H", 0.5379, 0.2509, -1.353], ["H", 0.9621, 0.7509, -1.353], ["H", 0.1775, 0.041, -1.095], ["H", 0.3225, 0.541, -1.095], ["H", 0.7175, 0.3068, -0.087], ["H", 0.7825, 0.8068, -0.087], ["H", 0.659, 0.1758, -0.023], ["H", 0.841, 0.6757, -0.023], ["H", 0.159, 0.3242, 0.023], ["H", 0.341, 0.8243, 0.023], ["H", 0.2175, 0.1932, 0.087], ["H", 0.2825, 0.6932, 0.087], ["H", 0.6775, 0.459, 1.095], ["H", 0.8225, 0.959, 1.095], ["H", 0.0379, 0.2491, 1.353], ["H", 0.4621, 0.7491, 1.353], ["H", 0.0803, 0.1162, 1.847], ["H", 0.4197, 0.6162, 1.847], ["H", 0.0143, 0.9863, 1.862], ["H", 0.4857, 0.4863, 1.862]], "relaxed_in": "r²SCAN+rVV10"}, "bulk_crystal": {"cell": {"a": 12.835, "b": 14.224, "c": 9.108, "beta": 106.2}, "sites": [["Ag", "8f", 0.0201, 0.0875, 0.4413], ["C", "8f", 0.0336, 0.3, 0.5381], ["C", "8f", 0.0609, 0.3946, 0.5722], ["C", "8f", 0.1296, 0.4382, 0.5028], ["C", "8f", 0.141, 0.0792, 0.8514], ["C", "8f", 0.1414, 0.2904, 0.3741], ["C", "8f", 0.1721, 0.3867, 0.4009], ["C", "8f", 0.1853, 0.2376, 0.2743], ["C", "8f", 0.2151, 0.1253, 0.7714], ["C", "8f", 0.245, 0.221, 0.7965], ["C", "8f", 0.244, 0.4271, 0.3271], ["O", "8f", 0.1063, 0.1291, 0.942], ["O", "8f", 0.1214, 0.007, 0.324], ["N", "8f", 0.0714, 0.2491, 0.4429], ["H", "8f", 0.0219, 0.2639, 0.9101], ["H", "8f", 0.0271, 0.4322, 0.6516], ["H", "8f", 0.1523, 0.5112, 0.5257], ["H", "8f", 0.1633, 0.1639, 0.256], ["H", "8f", 0.2118, 0.2617, 0.8734], ["H", "8f", 0.2331, -0.0005, 0.6533]], "relaxed_in": "r²SCAN+rVV10", "starting_structure": "a measured one from the Crystallography Open Database"}}, "ground_state": {"method": "r²SCAN+rVV10", "program": "dft", "energy_above_hull_meV_per_atom": 230, "magnetic_order": "none"}, "notes_on_the_results": {"notes": ["The state of the free layer is in doubt, since its cell was still changing at our limit on its steps. So the relaxed layer's figures are unreliable, and none is given as a value. Its structure is given as its runs left it.", "The layer changes its shape when it's freed, with atoms moving by up to 1.3 Å.", "Where the edges lie is less sure than the gap, since other valleys may come close.", "In HSE06, by the DFT code, at the same positions and without spin–orbit coupling, the layer's gap is 3.29 eV, direct or nearly so. The crystal's gap in HSE06 is 2.98 eV."]}, "run_times": {"this_property": ["r²SCAN+rVV10 single point, 10 runs (80 atoms): from 22 s to 37 s (both of those: 36 k-points) on 16 vCPUs (AMD EPYC), summing to 4.7 min.", "r²SCAN+rVV10 relaxation in a fixed cell, 13 runs (80 atoms): from 58 s (36 k-points, 10 steps) to 2.3 min (4 k-points, cell with vacuum, 15 steps) on 16 vCPUs (AMD EPYC), summing to 21 min.", "r²SCAN+rVV10 single point with band energies, 2 runs (80 atoms, 4 k-points, cell with vacuum): 44 s (bands at 10 k-points) and 72 s (bands at 24 k-points) on 16 vCPUs (AMD EPYC).", "HSE06 single point with band energies (80 atoms, 2 k-points, bands at 1 k-point, cell with vacuum): 49 s on 32 vCPUs (AMD EPYC).", "HSE06 single point (80 atoms, 12 k-points): 32 s on 32 vCPUs (AMD EPYC).", "Together these used 8.0 vCPU-hours."]}}